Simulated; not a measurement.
{"formula": "NbCoCuAl", "space_group": "F-43m", "property": "plasma frequency and Fermi velocity", "method": {"name": "r²SCAN", "program": "The DFT code and BoltzTraP2 26.3.1", "known_error": "In our tests on 28 metals, its plasma frequencies missed the measured ones by 13% in the median and were mostly too high, most of all in the magnets Fe and FeSn, at 1.7 and 2.6 times the measured."}, "notes": ["BoltzTraP2 interpolated the bands from 512 irreducible k-points. The sums over the Fermi surface are at 300 K, without spin–orbit coupling, averaged over magnetic domains. The plasma frequency is Drude's, unscreened. All electrons are taken to have one mean free path λ, which isn't calculated. Correlations that make electrons heavier are left out.", "These are the figures of the magnetic order that is given, and can change much with that order.", "The remaining notes are on the crystal's structure and ground state.", "r²SCAN puts the magnetic metals Cr, Fe and Co too low in energy beside many of their compounds, so one that has been made can seem unstable, most of all where that element is among its competing phases."], "caution": "Some of these results are doubtful; see the notes after them.", "values": {"plasma_frequency_eV": 0.7, "rms_fermi_velocity_1e5_m_per_s": 1.7, "resistivity_times_mean_free_path_1e-16_ohm_m2": 194}, "structure": {"cell": {"a": 5.989}, "sites": [["Nb", "4a", 0, 0, 0], ["Co", "4c", 0.25, 0.25, 0.25], ["Cu", "4d", 0.75, 0.75, 0.75], ["Al", "4b", 0.5, 0.5, 0.5]], "relaxed_in": "r²SCAN", "starting_structure": "a calculated one from the Open Quantum Materials Database"}, "ground_state": {"method": "r²SCAN", "program": "dft", "energy_above_hull_meV_per_atom": 110, "magnetic_order": "antiferromagnetic"}, "notes_on_the_results": {"notes": ["On their own k-mesh, these sums have 0.087 states per eV and atom at the Fermi level.", "In this method it has few carriers, whose number rests on a slight overlap of the bands, so these figures are only rough.", "The remaining notes are on the crystal's structure and ground state.", "Only some starts reach its moments, and DFT often gives such a metal moments that the real one lacks, so this one's may not be real.", "In its magnetic order, a distortion shifts atoms by up to 0.01 Å, which is averaged out in the structure that is given."]}, "run_times": {"this_property": ["r²SCAN single point with band energies, 5 runs (8 atoms, 864 k-points, spin-polarised): from 15 s (bands at 98 k-points) to 26 s (bands at 512 k-points) on 16 vCPUs (AMD EPYC), summing to 1.9 min.", "BoltzTraP2, band interpolation and Boltzmann transport, 3 runs (8 atoms, 8 bands): from 5 s (98 irreducible k-points) to 7 s (512 irreducible k-points) on 4 vCPUs (AMD EPYC), summing to 18 s.", "Together these used 31 vCPU-minutes."]}}